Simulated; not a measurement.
{"formula": "ScHfIn2", "space_group": "P4/mmm", "property": "Bader charges", "method": {"name": "r²SCAN, with Bader's analysis of the density", "program": "our DFT code", "known_error": "In our tests on over 100 crystals, our DFT code's and VASP's mean charges of an element differed by 0.01 e in the median, and by about 0.3 e at most, in perchlorates, where our DFT code's match a calculation with all the electrons."}, "notes": ["A Bader charge is not an oxidation state: in a salt it's usually smaller, and in an alloy it also counts how the atoms share the space.", "Our own script averages the atoms' charges, and gives any maximum of the density on a bond between two like atoms of a non-metal or metalloid to those atoms.", "Electrons between the atoms, as in an electride, count as an atom's unless the density has a maximum there.", "The values leave out spin–orbit coupling.", "The remaining notes are on the crystal's structure and ground state.", "r²SCAN can give a metal moments that are too large, or that the real one lacks, and can choose the wrong order."], "caution": "The crystal's structure or ground state is in some doubt; see the notes after the results.", "structure": {"cell": {"a": 3.136, "c": 8.844}, "sites": [["Sc", "1a", 0, 0, 0], ["Hf", "1b", 0, 0, 0.5], ["In", "2h", 0.5, 0.5, 0.2515]], "relaxed_in": "r²SCAN", "starting_structure": "a calculated one from the Alexandria database"}, "values": {"mean_charges_e": {"Sc": 1.21, "Hf": 0.8, "In": -1.0}, "mean_basin_volumes_Å3": {"Sc": 13.9, "Hf": 18.8, "In": 27.1}}, "ground_state": {"method": "r²SCAN", "program": "our DFT code", "energy_above_hull_meV_per_atom": 1, "magnetic_order": "antiferromagnetic", "kind_of_order_is_decided_in_this_method": false}, "notes_on_the_results": {"notes": ["The remaining notes are on the crystal's structure and ground state.", "The magnetic order is undecided, since the lowest states are too close to rank with confidence."]}, "run_times": {"this_property": ["Our DFT code, r²SCAN single point with Bader charges (8 atoms, 1,350 k-points, spin-polarised): 54 s on 16 vCPUs (AMD EPYC)."]}}